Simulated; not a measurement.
{"formula": "CoSbP", "space_group": "P2_1/c", "property": "refractive index and optical absorption", "method": {"name": "r²SCAN by independent particles, moved to HSE06's gap, without excitons, local fields, phonons or spin–orbit coupling", "program": "dft", "known_error": "In our tests on 54 crystals with direct gaps over 1.2 eV, it missed the refractive index measured below the gap by 3% on average, while Abbe numbers were about a quarter too high, and absorption near the edge was often only half the measured."}, "notes": ["If p, d or f levels of Sb form a band edge, spin–orbit coupling mixes them, which can brighten a weak or forbidden transition, though not one that parity forbids.", "The onsets share the error of HSE06's gap. In our tests on eight compounds of Cr, Fe, Co or Ni without moments, HSE06's gap was always wider than the measured one, by 0.5 to 2.3 eV, about as much as it lay above plain r²SCAN's.", "Coordinates of k are in the reciprocal axes of the conventional cell.", "The remaining notes are on the crystal's structure and ground state.", "r²SCAN puts the magnetic metals Cr, Fe and Co too low in energy beside many of their compounds, so one that has been made can seem unstable, most of all where that element is among its competing phases."], "caution": "Some of these results are doubtful; see the notes after them.", "values": {"refractive_index_at_long_wavelengths": 4.85, "electronic_permittivity": 23.5, "refractive_index_at_589_nm": 5.57, "refractive_index_at_589_nm_by_polarisation": {"at 38° from a": 5.4, "at 13° from c": 5.51, "along b": 5.81}, "birefringence_at_long_wavelengths": 0.218, "birefringence_at_589_nm": 0.401, "abbe_number": null, "onset_of_direct_absorption_at_1_per_μm_eV": 1.02, "onset_above_band_gap_eV": 0.75, "onset_of_direct_absorption_at_10_per_μm_eV": 1.31, "direct_absorption_at_589_nm_per_μm": 32, "efficiency_of_an_ideal_solar_cell_0.5_μm_thick_by_direct_absorption_percent": 2.4}, "structure": {"cell": {"a": 6.02, "b": 5.94, "c": 6.021, "beta": 114.91}, "sites": [["Co", "4e", 0.2014, 0.0183, 0.2026], ["Sb", "4e", 0.3442, 0.6271, 0.1401], ["P", "4e", 0.1443, 0.1419, 0.8342]], "relaxed_in": "r²SCAN", "starting_structure": "a calculated one from the Alexandria database"}, "ground_state": {"method": "r²SCAN", "program": "dft", "energy_above_hull_meV_per_atom": 34, "magnetic_order": "none"}, "notes_on_the_results": {"notes": ["Every transition is moved up by 0.28 eV, which makes the least direct gap 0.91 eV, as in HSE06. The band gap in HSE06 is 0.27 eV, and without phonons nothing is absorbed between the two.", "The transition across r²SCAN's least direct gap, at the zone-boundary point k = (0.5, 0.5, −0.5), is forbidden or nearly so: its Kane energy 2|p|²/m is under 0.01 eV. The first transition at that point whose mean Kane energy is 1 eV or more lies 0.29 eV higher.", "The polarisations' onsets lie close together: their spread, from where one reaches 1 per μm to where all do, is 0.06 eV.", "Up to 8 eV, the mean ε₂, smoothed, has a peak of 33 at 3.4 eV.", "Light of 589 nm lies above the direct gap, so the index there is the real part of a complex one, which we haven't tested and which can change fast with the wavelength. The mean index doesn't rise from 656 nm to 486, where it is 5.57 and 5.46, so it has no Abbe number.", "Sunlight (AM1.5G) offers 69.0 mA/cm² above the band gap of 0.27 eV, of which a film 500 nm thick on a mirror, with no reflection at its front, absorbs 48.2 by direct transitions. With only the radiative loss of a perfect absorber with that gap, a film's efficiency would be 2.4%. With so indirect a gap a real film also absorbs with a phonon's help, as silicon does, and could be far more efficient.", "If this gap lies between the filled and the empty d levels of Co, HSE06 may overstate it, since in pyrite it sets such levels over 1 eV farther apart than GW does (Zhang and Jiang, 2021, Front. Chem. 9, 747972). The onsets would then be too high, and the index too low.", "The remaining notes are on the crystal's structure and ground state.", "In r²SCAN, a gap as narrow as this crystal's is often half the real one, or less."]}, "run_times": {"this_property": ["HSE06 single point with band energies, 5 runs (12 atoms, 90 k-points): from 43 s (bands at 10 k-points) to 61 s (bands at 12 k-points) on 16 vCPUs (AMD EPYC), summing to 4.2 min.", "r²SCAN single point with independent-particle optics, 2 runs (12 atoms, 180 k-points): 38 s (1 k-point for the optics, 37 empty bands) and 20 min (61 empty bands) on 4 vCPUs (AMD EPYC).", "Together these used 2.5 vCPU-hours."]}}